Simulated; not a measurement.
{"formula": "La2Zr2O5Se2", "space_group": "I4/mmm", "property": "Seebeck coefficient against doping and temperature", "of": {"carriers": "holes"}, "method": {"name": "Boltzmann equation at a constant relaxation time, on r²SCAN's bands with spin–orbit coupling", "program": "The DFT code and BoltzTraP2 26.3.1", "known_error": "In our only tests with gaps over 1 eV in r²SCAN, on three oxides and TiCoSb, whose gaps reach 2.2 eV, it fell short of all 14 measured coefficients, typically by a third. Our checks add no k-points between the lines that a note describes, so a value can occasionally be off by several times what they show, above all where many bands cross near an edge, as in a supercell."}, "notes": ["Each mass is that of one parabolic band with as many holes and the same conductivity or Seebeck coefficient.", "While one sign of carrier conducts, the coefficient depends on how the relaxation time changes with energy, and not on its length. The second set of values has scattering in proportion to the density of states, which in doped crystals missed measurements by more, nearly always falling short, and sometimes had the wrong sign.", "Doping only moves the Fermi level in the static crystal's bands, which is crude at 10²¹ per cm³. Phonon drag and polarons are left out, and whether the crystal can be so doped or so heated isn't calculated.", "The remaining notes are on the crystal's structure and ground state.", "The gap in r²SCAN is typically 20 to 30% too narrow, by our tests."], "caution": "Some of these results are doubtful; see the notes after them.", "values": {"net_doping_per_cm3": [1e+18, 1e+19, 1e+20, 1e+21], "seebeck_coefficient_microvolt_per_K": {"300 K": [471, 273, 87, 34], "600 K": [543, 346, 158, 66], "900 K": [605, 407, 219, 99]}, "seebeck_coefficient_with_scattering_by_density_of_states_microvolt_per_K": {"300 K": [458, 259, 63, 4], "600 K": [507, 308, 108, 0], "900 K": [546, 348, 150, 15]}, "seebeck_coefficient_by_axis_microvolt_per_K": {"a": {"300 K": [471, 273, 87, 32], "600 K": [543, 345, 157, 64], "900 K": [604, 406, 218, 98]}, "c": {"300 K": [null, null, null, 93], "600 K": [891, 688, 452, 129], "900 K": [828, 627, 413, 150]}}, "conductivity_over_relaxation_time_1e18_per_ohm_m_s": {"300 K": [0.045, 0.44, 3.9, 17], "600 K": [0.037, 0.36, 3.2, 17], "900 K": [0.029, 0.29, 2.6, 16]}, "conductivity_over_relaxation_time_by_axis_1e18_per_ohm_m_s": {"a": {"300 K": [0.067, 0.66, 5.8, 25], "600 K": [0.055, 0.54, 4.8, 25], "900 K": [0.043, 0.43, 3.9, 24]}, "c": {"300 K": [null, null, null, 1.3], "600 K": [0.00017, 0.0017, 0.028, 1.3], "900 K": [0.0005, 0.0051, 0.061, 1.2]}}, "undoped_seebeck_coefficient_microvolt_per_K": {"900 K": -122}, "undoped_seebeck_coefficient_with_scattering_by_density_of_states_microvolt_per_K": {"900 K": 451}, "undoped_seebeck_coefficient_by_axis_microvolt_per_K": {"a": {"900 K": -126}, "c": {"900 K": 1356}}, "undoped_conductivity_over_relaxation_time_1e18_per_ohm_m_s": {"900 K": 1.8e-05}, "undoped_conductivity_over_relaxation_time_by_axis_1e18_per_ohm_m_s": {"a": {"900 K": 2.7e-05}, "c": {"900 K": 1.5e-07}}, "undoped_carriers_of_each_sign_per_cm3": {"900 K": 290000000000000.0}, "fermi_level_below_the_valence_band_top_eV": {"300 K": [-0.09, -0.03, 0.07, 0.3], "600 K": [-0.23, -0.1, 0.04, 0.29], "900 K": [-0.39, -0.21, -0.01, 0.27]}, "conductivity_mass_in_electron_masses": {"300 K": [0.63, 0.64, 0.72, 1.6], "600 K": [0.77, 0.78, 0.87, 1.7], "900 K": [0.97, 0.98, 1.1, 1.7]}, "seebeck_mass_in_electron_masses": {"300 K": [0.84, 0.82, 0.66, 1.1], "600 K": [0.74, 0.73, 0.71, 1.1], "900 K": [0.79, 0.79, 0.81, 1.2]}, "highest_power_factor_over_relaxation_time_1e10_W_per_m_K2_s": {"300 K": 4.2, "600 K": 8.1, "900 K": 16}, "doping_at_that_power_factor_per_cm3": {"300 K": 3e+19, "600 K": 9e+19, "900 K": 1e+21}, "seebeck_coefficient_at_that_power_factor_microvolt_per_K": {"300 K": 172, "600 K": 166, "900 K": 99}, "with_a_coefficient_of_at_least_100_microvolt_per_K": {"highest_power_factor_over_relaxation_time_1e10_W_per_m_K2_s": {"900 K": 16}, "doping_at_that_power_factor_per_cm3": {"900 K": 1e+21}, "seebeck_coefficient_at_that_power_factor_microvolt_per_K": {"900 K": 100}}, "gap_of_these_bands_eV": 2.1}, "structure": {"cell": {"a": 4.078, "c": 24.887}, "sites": [["La", "4e", 0, 0, 0.3352], ["Zr", "4e", 0, 0, 0.0783], ["O", "2a", 0, 0, 0], ["O", "8g", 0, 0.5, 0.0995], ["Se", "4e", 0, 0, 0.2041]], "relaxed_in": "r²SCAN", "starting_structure": "a calculated one from the Alexandria database"}, "ground_state": {"method": "r²SCAN", "program": "dft", "energy_above_hull_meV_per_atom": 15, "magnetic_order": "none"}, "notes_on_the_results": {"notes": ["The bands have a gap of 2.10 eV, against a gap of 2.25 eV without spin–orbit coupling. r²SCAN puts empty f bands too low and filled ones too high, so these results would be unreliable if the narrow f bands of La lay near a band edge, which this calculation doesn't tell.", "The sums count the calculated bands' states within 1.2 eV of the band edges, with BoltzTraP2's limit on the Fermi function's argument (fd._FD_XMAX) set to 60. For the second set, our script finds the mean squared velocity at each energy in bins of 0.005 meV, on up to eight randomly shifted k-meshes.", "BoltzTraP2 interpolated the bands from 128 k-points that symmetry leaves distinct, and misses further points near the edges by about 1 meV. The crystal's lattice planes lie up to 12.4 Å apart, so each k-point near a band edge was put on a line of 12 across the zone, at right angles to those planes. As a check, the sums were repeated with lines of half as many, and with a Fourier series that is smoother from one line to the next, each time with other random shifts. That changes the given tables of Seebeck coefficients and conductivities by 2% or less, with a coefficient's size taken as at least 86 μV/K and at most 500. Any that it changes by over 5%, or doesn't give, is null, as is an axis's coefficient wherever its conductivity is. So is any mass or power factor that rests on one, or itself changes by over 10%, or whose best doping isn't settled.", "The undoped values hang on the gap, and the coefficient above all on the assumption that electrons and holes have the same relaxation time. At 900 K the two sets disagree even in its sign, so the bands alone don't settle it. At 900 K they hold only for a perfect crystal, since a real one's defects can outnumber so few carriers. At 300 and 600 K so few carriers cross the gap that they aren't given.", "The values without an axis are for grains of all orientations side by side. It can conduct under 5% as well along c as it does at best, so the coefficient there is of little use.", "The highest power factor is sought among the dopings of 10¹⁷ to 10²¹ per cm³ that give the coefficient the carriers' own sign, and leave the Fermi level within 0.5 eV of the gap. At 900 K it is still rising at one of those limits. At 900 K its coefficient is under 100 μV/K in size, so the carriers' own conduction of heat would leave a poor thermoelectric."]}, "run_times": {"this_property": ["r²SCAN+SOC single point with band energies, 3 runs (11 atoms, 49 k-points): from 12 s (bands at 13 k-points) to 18 s (bands at 43 k-points) on 16 vCPUs (Intel Xeon), summing to 47 s.", "r²SCAN+SOC single point with band energies (11 atoms, 49 k-points, bands at 72 k-points): 94 s on 4 vCPUs (Intel Xeon).", "BoltzTraP2, band interpolation and Boltzmann transport, 3 runs (11 atoms, 9 bands): from 18 s (80 irreducible k-points) to 24 s (128 irreducible k-points) on 4 vCPUs (AMD EPYC), summing to 61 s.", "Together these used 23 vCPU-minutes."]}}